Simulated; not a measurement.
{"formula": "Cs2Zn(SO4)2·6H2O", "space_group": "P2_1/c", "property": "point defect", "of": {"defect": "O vacancy", "site_is_one_of": [["O", "4e", 0.0105, 0.1089, 0.8278], ["O", "4e", 0.0579, 0.6817, 0.1413], ["O", "4e", 0.1615, 0.1127, 0.1593], ["O", "4e", 0.1995, 0.5788, 0.9689], ["O", "4e", 0.294, 0.5644, 0.4972], ["O", "4e", 0.3865, 0.7373, 0.0811], ["O", "4e", 0.3972, 0.5833, 0.2331]]}, "method": {"name": "r²SCAN supercell at one k-point, searched from several starting structures in PBEsol, corrected for its size, and set against HSE06's band edges", "program": "VASP 6.6.1, with our DFT code for the band edges and the permittivity, and pydefect 0.10.1 for the correction", "known_error": "Seven anion vacancies' levels were 0.6 eV from measured ones on average; formation energies were 0.5 eV off for Schottky and Frenkel pairs, nearly all in halides, and a like calculation of neutral oxygen vacancies was 0.8 eV off."}, "notes": ["The remaining notes are on the crystal's structure and ground state.", "The gap in r²SCAN is typically 20 to 30% too narrow, by our tests."], "caution": "Some of these results are doubtful; see the notes after them.", "structure": {"cell": {"a": 6.37, "b": 12.784, "c": 9.281, "beta": 106.84}, "sites": [["Cs", "4e", 0.355, 0.1449, 0.6291], ["Zn", "2a", 0, 0, 0], ["H", "4e", 0.0163, 0.6826, 0.6529], ["H", "4e", 0.0741, 0.5962, 0.7773], ["H", "4e", 0.0875, 0.1294, 0.2354], ["H", "4e", 0.3176, 0.0991, 0.2092], ["H", "4e", 0.3083, 0.6392, 0.5235], ["H", "4e", 0.3329, 0.5603, 0.4026], ["S", "4e", 0.2588, 0.6455, 0.1047], ["O", "4e", 0.0105, 0.1089, 0.8278], ["O", "4e", 0.0579, 0.6817, 0.1413], ["O", "4e", 0.1615, 0.1127, 0.1593], ["O", "4e", 0.1995, 0.5788, 0.9689], ["O", "4e", 0.294, 0.5644, 0.4972], ["O", "4e", 0.3865, 0.7373, 0.0811], ["O", "4e", 0.3972, 0.5833, 0.2331]], "relaxed_in": "r²SCAN", "starting_structure": "a measured one from the Crystallography Open Database"}, "values": {"stable_charges": null, "transition_levels": null, "formation_energy_with_fermi_level_at_valence_band_top_eV": null, "formation_energy_with_fermi_level_in_mid_gap_eV": null}, "ground_state": {"method": "r²SCAN", "program": "our DFT code", "energy_above_hull_meV_per_atom": 0, "magnetic_order": "none"}, "notes_on_the_results": {"notes": ["Charges from +2 to 0 were calculated, in a supercell of 124 atoms whose images lie 9.6 Å apart. There, at one mean-value k-point, away from Γ, VASP relaxed eight defect structures with PBEsol, and then, with r²SCAN, the best at each charge that the defect held. A relaxation stops, often at its first step in the second functional, once it is predicted to gain under 4 meV more in the first or 8 meV in the second, and that gain is counted. One that runs out of steps may have up to 50 meV left. The size correction (after Kumagai and Oba) uses a static permittivity of 5.2 to 5.6 by axis. Of the seven sites that O has, only three were calculated.", "The band edges are HSE06's, by our DFT code, 6.8 eV apart. Aligned by the mean electrostatic potential, HSE06's valence-band top lies 0.84 eV below r²SCAN's, and its conduction-band bottom 0.33 eV above r²SCAN's, whose gap is 5.59 eV with the supercell's settings. Unless it is said below, a deep level stays put while those edges move, so its depth changes by that edge's shift.", "The defect's levels aren't settled, since at a charge of +2 and +1 a run didn't finish or didn't settle.", "The study goes on without counting those runs of the defect, so none of the numbers below is settled. That leaves no calculated state at a charge of +2 and +1, though one there may be stable. It may lie far lower, so any formation energy below may be far too high, and any charge beyond those that were calculated is a guess. The states that are counted give no level in the gap.", "At a charge of 0, its nearest S (at first 1.48 Å away) moves about 0.2 Å inwards, and its nearest H (at first 1.74 Å away) moves about 0.05 Å inwards.", "Formation energy, not settled: 1.30 eV with the Fermi level in mid-gap (1.30 eV at the valence-band top and 1.30 eV at the conduction-band bottom), under the conditions of growth that favour the defect most, with a chemical potential, counted from the element at 0 K, of −1.79 eV for O, in equilibrium with H₂ gas at 1000 K and 1 bar, solid Cs₂SO₄ from the Materials Project and solid ZnSO₄·H₂O from the Materials Project. Under the conditions that favour it least, it costs 0.69 eV more.", "At a charge of +2 and +1 at least one starting structure didn't settle, or rearranged the whole cell, and is left out. It didn't settle on every site, so a lower one may have been missed. No run was made at a negative charge, since the search stops where PBEsol shows no level of the defect's own for more electrons, so such a state isn't ruled out."]}, "run_times": {"this_property": ["Our DFT code, r²SCAN single point (62 atoms, 12 k-points): 14 s on 16 vCPUs (Intel Xeon).", "Our DFT code, HSE06 single point with band energies (62 atoms, 8 k-points, bands at 2 k-points): 2.8 min on 32 vCPUs (Intel Xeon).", "Our DFT code, r²SCAN single point with band energies (62 atoms, 45 k-points, bands at 4 k-points): 19 s on 16 vCPUs (Intel Xeon).", "Our DFT code, r²SCAN DFPT Γ-point phonons, permittivity and Born charges with their ground state (62 atoms, 12 k-points, further k-points of its own for the field's response): 3.6 min on 16 vCPUs (Intel Xeon).", "Its runs, timed or not, include those on the perfect crystal, and any on an element, but not those behind its hull of competing phases."]}}